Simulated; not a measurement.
{"formula": "LiCuPaS3", "space_group": "P2_1/m", "property": "effective masses", "method": {"name": "r²SCAN without spin–orbit coupling or phonons, as the bare bands' conductivity masses, averaged over each edge's carriers at 300 K", "program": "The DFT code and BoltzTraP2 26.3.1"}, "notes": ["A carrier's mass is the harmonic mean over directions.", "The distance to the next band is the least at one k-point, among the states within 0.1 eV of the edge.", "The moments are held in their order, which a real crystal may have lost at 300 K. Another order, even of nearly the same energy, can halve or double a heavy mass.", "Values are capped at 50 mₑ. A heavier mass is only rough, and the interpolation's noise can make it far too light.", "In reality an actinide's 5f bands are much changed by spin–orbit coupling and by correlation, which are left out, so the figures for any edge that is made of them are only a rough guide.", "The remaining notes are on the crystal's structure and ground state.", "Few compounds of Pa have been made, so a missing competing phase is likelier than usual.", "A partly filled 5f shell has several states in r²SCAN, and a calculation can end in one that is up to 0.1 eV per atom above the lowest, with another gap and another ranking of the magnetic orders.", "r²SCAN puts the filled 5f levels of protactinium too high and the empty ones too low, so the real gap may be much wider than r²SCAN's.", "The ground state's two gaps alone don't show whether spin–orbit coupling has inverted the bands.", "r²SCAN can choose the wrong magnetic order, or give one to a crystal that really has none."], "caution": "Some of these results are doubtful; see the notes after them.", "values": {"electron_mass_mₑ": 14, "electron_masses_by_direction_mₑ": {"along b": 8.7, "at 3° from [101]": 12, "along [10−1]": "over 50"}, "electron_density_of_states_mass_mₑ": 19, "effective_density_of_conduction_states_at_300_K_per_cm3": 2.1e+21, "distance_to_the_next_conduction_band_of_its_spin_eV": 0.0, "hole_mass_mₑ": 2.0, "hole_masses_by_direction_mₑ": {"along b": 0.67, "normal to the ab plane": 43, "along a": "over 50"}, "hole_density_of_states_mass_mₑ": 4.0, "effective_density_of_valence_states_at_300_K_per_cm3": 2e+20, "distance_to_the_next_valence_band_of_its_spin_eV": 0.09}, "structure": {"cell": {"a": 7.742, "b": 3.675, "c": 8.226, "beta": 103.5}, "sites": [["Li", "2e", 0.1443, 0.25, 0.1504], ["Cu", "2e", 0.5911, 0.25, 0.5902], ["Pa", "2e", 0.6874, 0.25, 0.2289], ["S", "2e", 0.0816, 0.25, 0.8369], ["S", "2e", 0.2685, 0.25, 0.4956], ["S", "2e", 0.5916, 0.25, 0.867]], "relaxed_in": "r²SCAN", "starting_structure": "a calculated one from the Alexandria database"}, "ground_state": {"method": "r²SCAN", "program": "dft", "energy_above_hull_meV_per_atom": 46, "magnetic_order": "antiferromagnetic"}, "notes_on_the_results": {"notes": ["Electrons: 8.73 mₑ along b, 12.0 at 3° from [101] and 58 along [10−1], with a harmonic mean of 13.9. Their density-of-states mass, with all bands and valleys, is 19.3 mₑ. At the edge's own wavevector, the next band of its spin lies 0.07 eV higher. Among the states within 0.1 eV of the edge, that vertical distance falls to zero.", "Holes: 0.67 mₑ along b, 42.9 normal to the ab plane and 160 along a, with a harmonic mean of 1.96. Their density-of-states mass, with all bands and valleys, is 4.03 mₑ. At the edge's own wavevector, the next band of its spin lies 0.14 eV lower. Among the states within 0.1 eV of the edge, that vertical distance falls to about 0.09 eV.", "The gap of these bands, 0.22 eV, is well under HSE06's, 0.80, so their edges may be other states than the real ones, or have other shapes.", "The magnetic cell is twice as large as the crystal's primitive cell. That folds the bands, so the next band can be the same one, brought from another wavevector.", "The remaining notes are on the crystal's structure and ground state.", "The ground state's moments on protactinium are the spins alone, without the orbital moments that spin–orbit coupling brings. The real moments on protactinium, and their order, may be quite different, or they may vanish."], "on_the_method": {"known_error": "We have no test on magnets or on bands as narrow as its electrons', whose masses depend strongly on the functional, and whose real carriers often hop as small polarons."}}, "run_times": {"this_property": ["r²SCAN single point with band energies, 5 runs (24 atoms, 80 k-points, spin-polarised): from 15 s (bands at 44 k-points) to 2.6 min (bands at 320 k-points) on 16 vCPUs, summing to 7.7 min.", "BoltzTraP2, band interpolation and Boltzmann transport (24 atoms, 24 bands, 460 irreducible k-points): 11 s on 4 vCPUs (AMD EPYC).", "Together these used 2.1 vCPU-hours."]}}